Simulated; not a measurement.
{"formula": "La2Ir4AuSn3", "space_group": "P-4m2", "property": "optical response and colour of a metal", "method": {"name": "r²SCAN", "program": "dft", "known_error": "In our tests on 21 metals, its reflectance near 633 nm missed the measured one by 4 percentage points in the median, but by 19 to 28 in copper, TiN and AuAl₂, and in an earlier test by 38 in VN."}, "notes": ["The spectrum is that of independent particles, without local fields or spin–orbit coupling. The free electrons' damping isn't calculated, but taken as 0.1 eV. The transitions between bands are smeared by 0.1 eV, and their lifetimes, which would smooth peaks and dips, are left out.", "A reflectance is a flat surface's at normal incidence, and the colour is that of its mirror reflection in daylight. They and ε are means over polarisations. The film is free-standing and has that mean ε, and the sunlight is AM1.5G. The sphere is far smaller than the wavelength, and a value for a range is a mean over photon energy. The dip is the lowest clear local minimum from 390 to 750 nm, and its place is only rough.", "r²SCAN misplaces the f levels of La, so the transitions from or to them are unreliable.", "The lowest plasmon is taken as the first energy at which ε₁ rises through zero with an ε₂ under 2, or under 5 if that zero is sharp. The strongest peak of energy loss can lie far higher. Over 8 eV ε₁ often grazes zero, so the plasmon can be many eV wide, and another zero could have counted. Its energy hasn't been tested against measurement."], "values": {"unscreened_plasma_energy_of_free_electrons_eV": 3.2, "least_unscreened_plasma_energy_over_polarisations_eV": 2.03, "polarisation_of_plasmon_and_onset": "across c", "lowest_plasmon_eV": 13.7, "interband_onset_eV": null, "reflectance_percent": {"450 nm": 51, "550 nm": 47, "633 nm": 53, "650 nm": 55}, "permittivity_at_633_nm": {"ε1": -1.7, "ε2": 17}, "dip_in_reflectance": {"wavelength_nm": 560, "reflectance_percent": 46}, "interband_ε2": {"0.5 eV": 62, "0.75 eV": 35, "1 eV": 32, "1.25 eV": 32, "1.5 eV": 27, "2 eV": 16, "3 eV": 12, "5 eV": 8.5}, "plasmonic_quality_−ε1/ε2_at_633_nm": 0.09, "colour_CIELAB": {"L*": 76, "a*": 2, "b*": -2, "C*": 3}, "sunlight_absorbed_by_an_opaque_piece_percent": 44, "daylight_through_a_10_nm_film_percent": 27, "width_of_hyperbolic_range_eV": 0.0, "absorption_of_a_small_sphere_in_water_um2_per_um3": {"400 to 700 nm": 16, "700 to 1350 nm": 4.9}, "mean_interband_ε2_from_800_to_2500_nm": 35}, "structure": {"cell": {"a": 4.379, "c": 11.249}, "sites": [["La", "2g", 0, 0.5, 0.2558], ["Ir", "1a", 0, 0, 0], ["Ir", "1b", 0.5, 0.5, 0], ["Ir", "2g", 0, 0.5, 0.6425], ["Au", "1c", 0.5, 0.5, 0.5], ["Sn", "1d", 0, 0, 0.5], ["Sn", "2g", 0, 0.5, 0.8724]], "relaxed_in": "r²SCAN", "starting_structure": "a calculated one from the Alexandria database"}, "ground_state": {"method": "r²SCAN", "program": "dft", "energy_above_hull_meV_per_atom": 77, "magnetic_order": "none"}, "notes_on_the_results": {"notes": ["The free electrons' plasma energy is 3.20 eV (3.6 across c and 2.0 along c). The plasmon is given for light polarised across c, where the crystal conducts best. That polarisation's ε₁ first rises through zero at 0.82 eV, but with an ε₂ of 22 that is too damped to count as a plasmon. The lowest zero that is sharp, or has little loss, is the plasmon at 13.70 eV.", "For light polarised across c, the ε₂ of the transitions between bands is already over 1 at 0.3 eV, the lowest energy that is looked at, so no onset is given. A clear window, in which it stays under 1 just above the plasmon, is looked for only where the plasmon lies under 5 eV.", "At 633 nm, depending on the polarisation, it reflects 54% across c and 52% along c, a contrast of 2 points.", "The absorption of a small sphere of it in water has no strong, clear peak between 0.5 and 5 eV, but rises to 50 μm² per μm³ by 5 eV. The sphere's plasmon needs ε₁ near −3.5 and a small ε₂.", "From 0.82 eV to 1.67 eV, ε₁ is negative for one polarisation and positive for another, and that is the widest of several such stretches. But to count as hyperbolic it has to be larger in size than ε₂ in both, and no such range is 0.05 eV wide. Within that stretch it comes nearest at 1.00 eV, where ε is 16 + 29i across c and −6.0 + 40i along c."]}, "run_times": {"this_property": ["r²SCAN single point with independent-particle optics (10 atoms, 294 k-points, 147-point k-mesh for the optics, 185 bands, k·p interpolation between the k-points): 98 s on 4 vCPUs (AMD EPYC)."]}}